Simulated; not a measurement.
{"formula": "Na2ZnCl4", "space_group": "Pnma", "property": "band gap", "method": {"name": "HSE06, without phonons or spin–orbit coupling, but for the values that name the coupling", "program": "our DFT code"}, "caution": "The crystal's structure or ground state is in some doubt; see the notes after the results.", "structure": {"cell": {"a": 13.672, "b": 8.025, "c": 6.385}, "sites": [["Na", "4a", 0, 0, 0], ["Na", "4c", 0.23, 0.25, 0.4912], ["Zn", "4c", 0.4085, 0.25, 0.9116], ["Cl", "4c", 0.0623, 0.25, 0.7322], ["Cl", "4c", 0.4085, 0.25, 0.2626], ["Cl", "8d", 0.1656, 0.5255, 0.2595]], "relaxed_in": "r²SCAN", "starting_structure": "a calculated one from the Materials Project"}, "values": {"band_gap_eV": 6.14, "gap_type": "direct", "valence_top_at": "Γ", "conduction_bottom_at": "Γ", "least_direct_gap_eV": 6.14, "band_gap_with_spin_orbit_eV": 6.11}, "ground_state": {"method": "r²SCAN", "program": "our DFT code", "energy_above_hull_meV_per_atom": 0, "band_gap_eV": 5.35, "magnetic_order": "none"}, "notes_on_the_results": {"notes": ["The gap with spin–orbit coupling is HSE06's, less the 0.03 eV that the coupling takes from the gap in r²SCAN on this structure.", "The remaining notes are on the crystal's structure and ground state.", "Only estimates put some other structures of this formula higher, so one may still be lower. They rest partly on a stored DFT result in ABINIT's r²SCAN, shifted by a fit to the scale of our DFT code's r²SCAN, and partly on structures that a learned potential relaxed, and DFT didn't."], "on_the_method": {"known_error": "In our tests on 19 halides to which it gave over 6 eV, HSE06 was 2 eV narrower than the measured gap on average."}}, "run_times": {"this_property": ["Our DFT code, HSE06 single point with band energies (28 atoms, 8 k-points, bands at 4 k-points): 41 s on 16 vCPUs (AMD EPYC).", "Our DFT code, r²SCAN+SOC single point with band energies (28 atoms, 18 k-points, with a search for the band edges over many further k-points): 32 s on 16 vCPUs (AMD EPYC).", "Together these used 19 vCPU-minutes.", "Of these, the runs added for a study of the band edges with spin–orbit coupling (methods run: r²SCAN+SOC) used 8.5 vCPU-minutes.", "A calculation may also rest on runs that weren't added for it."]}}